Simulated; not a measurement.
{"formula": "Cu3MgFe2O8", "space_group": "R-3m", "property": "magnetic ordering temperature, exchange couplings and magnons", "method": {"name": "r²SCAN linear response, with a classical Monte Carlo", "program": "The DFT code and UppASD 6.0.2"}, "notes": ["The spins are turned slightly, with all the electrons free to relax, and the energy is mapped on E = −Σ J e·e over pairs of unit vectors, so a positive J favours parallel spins.", "The response leaves out the U with which the crystal was relaxed.", "The Curie–Weiss temperature is much rougher than an ordering temperature, and can have the wrong sign where couplings compete.", "A coupling's neighbours are the number of such pairs that an atom of its first site has, on average.", "An element's sites are numbered as they come in the structure.", "The remaining notes are on the crystal's structure and ground state.", "r²SCAN+U can choose the wrong magnetic order, or give one to a crystal that really has none."], "caution": "Some of these results are doubtful; see the notes after them.", "values": {"curie_temperature_K": 682, "mean_field_temperature_K": 806, "curie_weiss_temperature_K": 806, "model_keeps_the_order": true, "magnon_bandwidth_meV": 208, "spin_wave_stiffness_meV_Å2": 784, "exchange_stiffness_pJ_per_m": 11, "mean_spins_with_what_they_induce_μB": {"Fe": 2.5}, "chief_couplings": [{"pair": "Fe–Fe", "distance_Å": 3.43, "neighbours": 1, "J_meV": 26.1}, {"pair": "Fe–Fe", "distance_Å": 3.65, "neighbours": 3, "J_meV": 14.5}, {"pair": "Fe–Fe", "distance_Å": 5.86, "neighbours": 12, "J_meV": 7.0}, {"pair": "Fe–Fe", "distance_Å": 6.8, "neighbours": 6, "J_meV": 6.8}, {"pair": "Fe–Fe", "distance_Å": 6.91, "neighbours": 3, "J_meV": 1.1}, {"pair": "Fe–Fe", "distance_Å": 7.01, "neighbours": 3, "J_meV": 6.5}]}, "structure": {"cell": {"a": 5.868, "c": 14.35}, "sites": [["Cu", "9d", 0.5, 0, 0.5], ["Mg", "3a", 0, 0, 0], ["Fe", "6c", 0, 0, 0.3804], ["O", "6c", 0, 0, 0.2496], ["O", "18h", 0.1579, 0.8421, 0.0891]], "relaxed_in": "r²SCAN+U (U = 3 eV on Cu and 2.5 eV on Fe)", "starting_structure": "a calculated one, made by putting other elements into a structure from the Materials Project or the Crystallography Open Database and relaxing it with the learned potential PET-OMat"}, "ground_state": {"method": "r²SCAN+U", "program": "dft", "energy_above_hull_meV_per_atom": 60, "magnetic_order": "ferrimagnetic"}, "notes_on_the_results": {"notes": ["An oxide or a halide without a gap is often a false metal, whose couplings can be far from the real crystal's.", "In this calculation it is a metal. The moments on Cu (0.77 μB) and O1 (0.11 μB) count as induced, and not as spins. Induced moments are by Hirshfeld's partitioning.", "All of one atom's couplings add up to: Fe +208 meV. The model fades them out between 12 and 24 Å, and each sum is of the faded ones, though the chief couplings are given whole.", "In the model this order is stable against every small turn, so no spiral, canting or other order lies lower.", "The magnons are from linear spin-wave theory without anisotropy. The higher magnons would be broadened by the electrons' spin flips.", "The response is on a k-mesh of 729 points, with a smearing of 0.1 eV.", "A metal's distant couplings converge slowly. In our test on 142 metals of up to 16 atoms, by the force theorem, a k-mesh 1.5 times as fine, with the couplings faded out by 36 Å, changed the mean-field temperature by a median 1%. It changed those stiffnesses and magnon speeds that we would give as values by a median 3%, and one in ten by over 14%, and it reversed the order's stability against small turns in 9 of the metals.", "The remaining notes are on the crystal's structure and ground state.", "The crystal comes out as a metal with its U, which suits insulators: a U favours moments, and an order of charges or orbitals that would open a gap can be missed."]}, "run_times": {"this_property": ["r²SCAN single point (14 atoms, 5×5×5 k-mesh, spin-polarised, light settings): 23 s on 4 vCPUs (AMD EPYC).", "r²SCAN single point with exchange couplings (14 atoms, 9×9×9 k-mesh, spin-polarised): 18 min on 4 vCPUs (Intel Xeon).", "UppASD, classical Heisenberg Monte Carlo temperature scan with the model's ground state and spin waves (2 spins and 800 couplings per cell, supercells of some thousands of spins): 5.6 min on 2 vCPUs (AMD EPYC).", "Together these used 83 vCPU-minutes."]}}